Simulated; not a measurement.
{"formula": "KV2(PO4)3", "space_group": "Cc", "property": "band gap", "method": {"name": "HSE06, without phonons or spin–orbit coupling", "program": "dft", "known_error": "In our tests on seven magnetic oxides of Ti or V, HSE06's gap was 0.9 to 2.2 eV wider than the measured one."}, "notes": ["The least direct gap is taken within one spin.", "HSE06's band edges were sought on its k-mesh, at points where the ground state's bands lie at or near their edges, and where its own levels pointed to a narrower gap. So a place that symmetry doesn't fix is usually taken from those bands, and is only rough.", "Excitations within a partly filled d shell can absorb light far below this gap.", "Coordinates of k are in the reciprocal axes of the conventional cell.", "The remaining notes are on the crystal's structure and ground state.", "r²SCAN+U can choose the wrong magnetic order, or give one to a crystal that really has none.", "A U can give moments to a compound with one d electron that really has none, as it does the metal SrVO₃, and VO₂, whose ions really pair.", "With a U, an order of the d orbitals can distort a crystal far more than it really does."], "values": {"band_gap_eV": 2.69, "gap_type": "indirect", "valence_top_at": "near k = (0.77, 0, −0.47)", "conduction_bottom_at": "zone-boundary point k = (1, 0, 0)", "least_direct_gap_eV": 2.74, "least_direct_gap_at": "near k = (0.66, 0.05, −0.13)", "sizes_of_the_largest_moments_within_atomic_spheres_μB": {"V": 0.8}}, "structure": {"cell": {"a": 14.48, "b": 8.319, "c": 8.978, "beta": 121.75}, "sites": [["K", "4a", 0, 0.2352, 0], ["V", "4a", 0.1452, 0.2483, 0.4491], ["V", "4a", 0.3446, 0.2538, 0.0522], ["P", "4a", 0.1045, 0.39, 0.7515], ["P", "4a", 0.2469, 0.0307, 0.2523], ["P", "4a", 0.3853, 0.3879, 0.7468], ["O", "4a", 0.108, 0.4305, 0.287], ["O", "4a", 0.1192, 0.3732, 0.5923], ["O", "4a", 0.1637, 0.0617, 0.5891], ["O", "4a", 0.1796, 0.1339, 0.3033], ["O", "4a", 0.192, 0.3002, 0.9145], ["O", "4a", 0.2986, 0.2944, 0.5892], ["O", "4a", 0.3198, 0.1337, 0.2167], ["O", "4a", 0.3225, 0.0775, 0.9098], ["O", "4a", 0.3718, 0.3892, 0.9038], ["O", "4a", 0.3784, 0.4323, 0.1949], ["O", "4a", 0.4948, 0.3192, 0.7934], ["O", "4a", 0.4961, 0.1836, 0.2028]], "relaxed_in": "r²SCAN+U (U = 1 eV on V)", "starting_structure": "a guess, made by putting other elements into another crystal's structure, and relaxing or resizing it with learned potentials"}, "ground_state": {"method": "r²SCAN+U", "program": "dft", "energy_above_hull_meV_per_atom": 0, "band_gap_eV": 1.07, "magnetic_order": "ferromagnetic"}, "notes_on_the_results": {"notes": ["Both edges belong to the majority spin.", "The remaining notes are on the crystal's structure and ground state.", "The crystal's relaxation began in space group R-3c with 36 atoms in the primitive cell, and didn't keep that symmetry."]}, "run_times": {"this_property": ["HSE06 single point with band energies (36 atoms, 16 k-points, bands at 6 k-points, spin-polarised): 4.9 min on 16 vCPUs (Intel Xeon)."]}}